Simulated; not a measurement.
{"formula": "CaFeV(P2O7)2", "space_group": "P1", "property": "effective masses", "method": {"name": "r²SCAN+U without spin–orbit coupling or phonons, as the bare bands' conductivity masses, averaged over each edge's carriers at 300 K", "program": "The DFT code and BoltzTraP2 26.3.1"}, "notes": ["A carrier's mass is the harmonic mean over directions.", "The distance to the next band is the least at one k-point, among the states within 0.1 eV of the edge.", "A density-of-states mass is that of one band with both spins which would hold as many carriers.", "The moments are held in their order, which a real crystal may have lost at 300 K. Another order, even of nearly the same energy, can halve or double a heavy mass.", "Values are capped at 50 mₑ. A heavier mass is only rough, and the interpolation's noise can make it far too light.", "These masses can depend strongly on the U, and with the same U two codes differed by a quarter in one of our tests. Real carriers in such a crystal may hop as small polarons, which are left out.", "Coordinates of k are in the reciprocal axes of the conventional cell.", "The remaining notes are on the crystal's structure and ground state.", "In our tests on oxides, the gap in r²SCAN with a U missed measured ones by 0.5 eV on average, and was about as often too wide as too narrow.", "r²SCAN+U can choose the wrong magnetic order, or give one to a crystal that really has none."], "caution": "Some of these results are doubtful; see the notes after them.", "values": {"electron_mass_mₑ": "over 50", "electron_masses_by_direction_mₑ": {"at 2° from b": 34, "at 16° from c": "over 50", "at 15° from the normal to the bc plane": "over 50"}, "electron_density_of_states_mass_mₑ": 15, "effective_density_of_conduction_states_at_300_K_per_cm3": 1.5e+21, "conduction_bottom_at": "zone-boundary point k = (0.5, 0.5, 0)", "distance_to_the_next_conduction_band_of_its_spin_eV": 0.01, "distance_to_the_conduction_bottom_of_the_other_spin_eV": 0.81, "hole_mass_mₑ": "over 50", "hole_masses_by_direction_mₑ": {"at 12° from [110]": "over 50", "at 21° from [1−10]": "over 50", "at 17° from the normal to the ab plane": "over 50"}, "hole_density_of_states_mass_mₑ": 21, "effective_density_of_valence_states_at_300_K_per_cm3": 2.5e+21, "valence_top_at": "zone-boundary point k = (0.5, 0, 0)", "distance_to_the_next_valence_band_of_its_spin_eV": 1.92, "distance_to_the_valence_top_of_the_other_spin_eV": 0.8}, "structure": {"cell": {"a": 4.911, "b": 6.754, "c": 8.569, "alpha": 85.54, "beta": 86.99, "gamma": 76.21}, "sites": [["Ca", "1a", -0.0399, 0.0562, -0.0291], ["Fe", "1a", 0.4627, 0.6809, 0.8569], ["V", "1a", 0.8603, 0.2791, 0.3869], ["P", "1a", 0.0045, 0.5084, 0.0711], ["P", "1a", 0.2699, 0.4824, 0.5637], ["P", "1a", 0.4256, 0.1253, 0.1692], ["P", "1a", 0.9483, 0.8795, 0.6293], ["O", "1a", 0.0304, 0.3758, 0.5488], ["O", "1a", 0.1393, 0.9432, 0.7393], ["O", "1a", 0.1358, 0.7194, 0.5177], ["O", "1a", 0.1155, 0.6949, 0.0194], ["O", "1a", 0.2304, 0.1107, 0.3085], ["O", "1a", 0.2668, 0.3153, 0.0544], ["O", "1a", 0.3739, 0.4584, 0.7266], ["O", "1a", 0.4922, 0.428, 0.4329], ["O", "1a", 0.4795, 0.959, 0.0547], ["O", "1a", 0.7261, 0.7931, 0.7156], ["O", "1a", 0.7082, 0.1641, 0.2074], ["O", "1a", 0.7912, 0.4624, 0.9671], ["O", "1a", 0.8177, 0.0559, 0.5117], ["O", "1a", 0.9171, 0.4993, 0.2456]], "relaxed_in": "r²SCAN+U (U = 2.5 eV on Fe and 1 eV on V)", "starting_structure": "a calculated one from the Alexandria database"}, "ground_state": {"method": "r²SCAN+U", "program": "dft", "energy_above_hull_meV_per_atom": 74, "magnetic_order": "ferromagnetic", "kind_of_order_is_decided_in_this_method": false}, "notes_on_the_results": {"notes": ["Electrons, whose edge lies at the zone-boundary point k = (0.5, 0.5, 0): 34.1 mₑ at 2° from b, 150 at 16° from c and 170 at 15° from the normal to the bc plane, with a harmonic mean of 72. Their density-of-states mass, that of one band with both spins which would hold as many carriers as all their valleys do, is 15.0 mₑ. At the edge's own wavevector, the next band of its spin lies 0.15 eV higher. Among the states within 0.1 eV of the edge, that vertical distance falls to about 0.01 eV. The other spin's edge lies about 0.81 eV higher.", "Holes, whose edge lies at the zone-boundary point k = (0.5, 0, 0): 390 mₑ at 12° from [110], 700 at 21° from [1−10] and 1500 at 17° from the normal to the ab plane, with a harmonic mean of 640. Their density-of-states mass, that of one band with both spins which would hold as many carriers as all their valleys do, is 21.4 mₑ. At the edge's own wavevector, the next band of its spin lies 2.16 eV lower. Among the states within 0.1 eV of the edge, that vertical distance falls to about 1.92 eV. The other spin's edge lies about 0.80 eV lower.", "The gap of these bands, 0.47 eV, is well under HSE06's, 1.14, but HSE06 can overstate the gaps of such compounds, so either may be the nearer.", "The real crystal may be a metal, without these band edges.", "The remaining notes are on the crystal's structure and ground state.", "The crystal's relaxation moved far from the starting structure.", "Another structure of this formula, one from the Materials Project in space group P1 too but with its atoms arranged differently, lies 55 meV per atom below the crystal.", "The magnetic order is undecided, since the lowest states are too close to rank with confidence."], "on_the_method": {"known_error": "We have no test on magnets or on bands as narrow as its electrons' and holes', whose masses depend strongly on the functional and the U, and whose real carriers often hop as small polarons."}}, "run_times": {"this_property": ["r²SCAN+U single point with band energies, 4 runs (21 atoms, 168 k-points, spin-polarised): from 82 s (bands at 40 k-points) to 5.4 min (bands at 320 k-points) on 16 vCPUs (Intel Xeon), summing to 12 min.", "BoltzTraP2, band interpolation and Boltzmann transport (21 atoms, 3 bands, 106 irreducible k-points): 2 s on 4 vCPUs (Intel Xeon).", "Together these used 3.2 vCPU-hours."]}}